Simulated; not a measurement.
{"material": "amorphous SiO₂/largely crystalline HfO₂ with an oxide layer of 50% Hg and 50% Sc", "family": "dipole layers between amorphous silica and largely crystalline hafnia", "design": {"dopant": "Sc", "codopant": "Hg", "share": 50}, "added_cations_1e14_per_cm2": {"Hg": 3.63, "Sc": 3.63}, "method": "Learned potentials made this structure. NEP89 quenched the two films, and PET-MAD relaxed them, and then, with every mass set to 25 u, melted the middle of the stack at 5000 K, held it at 3200 K for 4.5 ps, cooled it to 1400 K in 9 ps and then to 100 K, and relaxed it. r²SCAN at 500 eV (PAW, Γ point, dipole correction) then relaxed it for up to 12 steps, towards 0.12 eV/Å. Atoms tagged 0 stayed where the potentials put them, and those tagged 2 moved as one body. The undoped stacks' and crystalline oxides' values were calculated beforehand in the DFT code, with the same PAW files. A threshold shift is the vacuum step of a blank, which is the same stack with a layer of HfO₂, less this stack's.", "check_against_measurements": "This method missed its check: for six elements, differences between mean shifts were 0.32 V off, where 0.25 was allowed and predicting no change gives 0.44. That supports a large change's direction, and not its size. The other quantities are unchecked. No measured shift was compared for Hg. Measured with Sc alone, in other stacks: −0.05 V for a whole film of its oxide, with fixed charge taken out (Adachi et al., ECS Transactions 11(4), 157, 2007).", "limits": "There is no silicon channel, gate metal or fixed charge, and the layer was put at the interface by hand. The potentials have no explicit long-range electrostatics. PET-MAD's energies favour large dipoles more than r²SCAN's do, so it probably exaggerates differences between layers. The slab's free faces can set its gap. The melt's height is fixed by an assumed volume for each oxide, which the added thickness mostly repeats.", "note": "This is one small glass. Its step scatters from glass to glass by 0.6 to 1.2 V, depending on the layer, so only the mean of many is a prediction. A state's shares are as the DFT code divides it among the atoms, and another division would give other shares.", "zero_of_the_shifts": "The blank only adds HfO₂ to HfO₂, which should shift nothing, yet its vacuum step lies 0.26 ± 0.05 V from that of the stack with no layer, for an unknown cause. So the zero of these shifts is unsure by about that much, and those from the blank were mostly more negative than the measured ones.", "r2SCAN": {"vacuum_step_hafnia_less_silica_eV": -1.116, "slab_gap_eV": 1.717, "highest_filled_state_shares": {"O": 0.93, "Si": 0.0, "Hf": 0.03, "Hg": 0.04, "Sc": 0.0}, "lowest_empty_state_shares": {"O": 0.47, "Si": 0.01, "Hf": 0.02, "Hg": 0.48, "Sc": 0.02}, "threshold_shift_V": -0.492, "largest_force_left_eV_per_angstrom": 0.584, "dopants": {"Hg": {"effective_coordination_number": 2.64, "oxygen_bond_angstrom": 2.145, "share_of_its_oxygens_on_Si": 0.33, "share_of_its_oxygens_on_Hf": 0.5}, "Sc": {"effective_coordination_number": 4.86, "oxygen_bond_angstrom": 2.068, "share_of_its_oxygens_on_Si": 0.31, "share_of_its_oxygens_on_Hf": 0.69}}, "Si_O_Si_bridges": 44, "oxygens_on_one_Si": 8, "O_O_bonds": 0}, "structure_from_the_learned_potentials": {"cell_angstrom": [10.5, 10.5, 29.0], "elements": "O O O Si O Si O Si O O O Si Si O Si O Si O O Si O O O Si Si O O O Si Si O Si O Si O Si O Si O Si O O Si O Si O O O O Si O O O O O O O O O O Si O Si O Si O O O O O Si O Hf Hf O Hf O O O O O O Hf O Hf Hf O Hf O Hf O O O O O Hf Hf Hf O O Hf O Hf O O O O Hf Hf O O O Hf O O O Hf O O Hf O O O Hf O O O O O O Hf O Hf O O O Hf O O Hf O O Hf O O Hg Sc Sc O Hg O O O O O Sc Hg O Sc O O Hg", "tags": "111010011010001111101001000000111001010101100100101101010011110010001110222112122122121111221112111212121121212122121122212221212111212212121221111111111111111111", "positions_angstrom": [[2.736, 6.003, 10.201], [3.508, 1.725, 11.55], [4.831, 0.176, 9.978], [3.048, 6.274, 8.597], [5.692, 5.742, 9.844], [3.704, 4.766, 6.132], [3.866, 1.414, 7.642], [3.613, 0.199, 11.044], [0.166, 8.863, 12.812], [5.513, 8.206, 5.517], [6.271, 4.372, 12.039], [8.765, 9.824, 6.45], [5.03, 0.634, 8.459], [2.208, 0.648, 5.693], [3.825, 10.193, 14.029], [6.69, 9.013, 13.012], [5.639, 7.21, 9.17], [8.565, 8.69, 11.168], [8.589, 1.657, 9.95], [8.962, 6.721, 6.641], [4.646, 6.488, 12.344], [8.94, 5.704, 7.92], [10.147, 10.12, 5.605], [3.189, 5.832, 11.782], [7.987, 1.631, 8.436], [7.657, 6.452, 5.67], [0.04, 3.918, 9.078], [5.44, 9.821, 7.567], [5.764, 9.775, 5.96], [8.961, 4.293, 8.717], [5.114, 0.597, 14.47], [7.12, 8.262, 11.658], [0.856, 1.467, 8.815], [3.611, 1.467, 6.042], [2.461, 5.691, 5.529], [6.089, 5.808, 12.752], [8.666, 0.412, 7.639], [9.337, 1.93, 11.378], [1.766, 6.825, 7.775], [1.088, 10.414, 9.198], [6.324, 6.992, 7.714], [7.852, 4.33, 9.91], [3.7, 3.134, 10.811], [6.371, 1.542, 8.509], [6.106, 6.777, 6.109], [9.38, 0.504, 12.141], [8.414, 3.063, 7.787], [5.112, 5.533, 5.706], [2.41, 10.218, 10.096], [1.471, 6.856, 6.166], [6.215, 8.245, 10.272], [10.487, 9.739, 10.128], [4.819, 0.511, 5.365], [3.468, 4.241, 11.938], [8.879, 8.308, 7.046], [5.158, 3.263, 10.073], [3.632, 4.993, 7.752], [3.628, 3.132, 5.719], [2.233, 6.364, 12.926], [0.384, 2.424, 11.164], [9.858, 9.532, 11.617], [3.775, 9.866, 12.4], [1.202, 9.896, 6.112], [1.726, 8.403, 5.632], [6.312, 4.373, 10.421], [1.096, 9.805, 7.716], [4.09, 7.516, 8.795], [7.354, 10.024, 5.633], [8.626, 3.005, 12.324], [2.515, 3.253, 9.71], [0.98, 2.79, 9.713], [10.402, 6.494, 5.899], [3.936, 9.44, 23.201], [9.193, 9.435, 23.213], [5.083, 0.687, 23.635], [3.326, 4.012, 16.992], [3.706, 2.172, 16.085], [0.156, 2.435, 21.816], [2.373, 0.125, 14.562], [5.408, 5.939, 21.816], [5.079, 4.19, 23.63], [2.313, 0.077, 17.355], [3.932, 5.937, 23.2], [7.939, 2.436, 21.63], [9.168, 0.281, 16.824], [1.274, 0.687, 22.098], [10.393, 6.122, 17.567], [6.348, 9.325, 15.027], [6.395, 5.856, 14.297], [8.157, 5.457, 19.42], [0.159, 9.437, 21.818], [7.934, 5.939, 21.629], [1.386, 0.745, 20.022], [6.609, 3.24, 15.26], [6.719, 4.136, 19.998], [1.269, 7.686, 22.094], [2.129, 9.675, 19.04], [7.66, 2.275, 19.425], [6.304, 7.619, 19.827], [2.643, 0.692, 23.574], [5.7, 1.805, 16.285], [10.336, 7.682, 23.628], [1.096, 6.064, 19.078], [5.078, 7.688, 23.632], [2.939, 5.669, 18.387], [6.385, 0.665, 19.953], [7.897, 0.688, 23.592], [5.919, 9.573, 18.815], [3.933, 2.437, 23.203], [7.64, 0.423, 15.352], [2.682, 5.934, 21.611], [5.643, 10.254, 16.981], [1.27, 4.185, 22.096], [2.688, 9.448, 21.613], [4.139, 5.528, 15.831], [5.414, 9.44, 21.821], [0.471, 2.439, 19.245], [7.999, 9.363, 18.268], [2.639, 4.188, 23.569], [9.191, 2.433, 23.213], [0.154, 5.934, 21.813], [9.142, 7.286, 19.522], [7.893, 7.688, 23.586], [6.524, 4.188, 22.112], [10.336, 4.184, 23.631], [7.515, 5.723, 17.598], [2.686, 2.435, 21.612], [9.167, 3.71, 19.241], [2.64, 7.689, 23.564], [9.215, 0.957, 19.718], [9.368, 9.341, 19.764], [1.023, 4.298, 20.009], [9.188, 5.933, 23.212], [10.394, 1.821, 17.433], [7.893, 4.186, 23.586], [7.943, 9.445, 21.63], [1.691, 1.561, 16.219], [10.34, 0.684, 23.633], [1.685, 7.596, 15.345], [6.528, 0.688, 22.115], [4.028, 9.068, 19.056], [5.413, 2.438, 21.822], [6.523, 7.688, 22.113], [1.354, 7.863, 19.934], [9.498, 8.865, 15.928], [8.958, 6.233, 13.875], [3.316, 6.93, 14.575], [8.685, 7.557, 17.187], [6.976, 7.859, 16.12], [0.528, 5.454, 15.279], [0.035, 0.619, 15.346], [1.718, 3.714, 15.693], [7.509, 1.703, 17.56], [5.279, 3.591, 17.42], [0.093, 9.524, 18.286], [6.183, 5.012, 16.121], [4.596, 6.566, 19.26], [2.101, 2.797, 18.121], [0.652, 9.221, 14.714], [4.336, 8.727, 14.644], [7.31, 6.678, 12.063], [7.992, 1.985, 13.954]]}, "structure_after_r2SCAN": {"cell_angstrom": [10.5, 10.5, 29.0], "elements": "O O O Si O Si O Si O O O Si Si O Si O Si O O Si O O O Si Si O O O Si Si O Si O Si O Si O Si O Si O O Si O Si O O O O Si O O O O O O O O O O Si O Si O Si O O O O O Si O Hf Hf O Hf O O O O O O Hf O Hf Hf O Hf O Hf O O O O O Hf Hf Hf O O Hf O Hf O O O O Hf Hf O O O Hf O O O Hf O O Hf O O O Hf O O O O O O Hf O Hf O O O Hf O O Hf O O Hf O O Hg Sc Sc O Hg O O O O O Sc Hg O Sc O O Hg", "tags": "111010011010001111101001000000111001010101100100101101010011110010001110222112122122121111221112111212121121212122121122212221212111212212121221111111111111111111", "positions_angstrom": [[2.732, 5.949, 10.171], [3.496, 1.682, 11.57], [4.817, 0.174, 9.987], [3.048, 6.274, 8.597], [5.69, 5.736, 9.847], [3.704, 4.766, 6.132], [3.866, 1.414, 7.642], [3.518, 0.197, 10.949], [-0.281, 8.642, 12.872], [5.513, 8.206, 5.517], [6.283, 4.409, 12.013], [8.765, 9.824, 6.45], [5.03, 0.634, 8.459], [2.208, 0.648, 5.693], [3.179, 10.179, 13.819], [6.246, 9.012, 12.971], [5.615, 7.182, 9.14], [8.245, 9.024, 11.18], [8.542, 1.635, 9.987], [8.962, 6.721, 6.641], [4.559, 6.424, 12.385], [8.94, 5.704, 7.92], [10.147, 10.12, 5.605], [3.126, 5.78, 11.746], [7.987, 1.631, 8.436], [7.657, 6.452, 5.67], [0.04, 3.918, 9.078], [5.44, 9.821, 7.567], [5.764, 9.775, 5.96], [8.961, 4.293, 8.717], [4.447, 0.588, 14.267], [6.868, 8.384, 11.629], [0.606, 1.408, 8.963], [3.611, 1.467, 6.042], [2.461, 5.691, 5.529], [6.046, 5.81, 12.74], [8.666, 0.412, 7.639], [9.29, 1.935, 11.417], [1.766, 6.825, 7.775], [0.968, 10.355, 9.204], [6.324, 6.992, 7.714], [7.844, 4.314, 9.91], [3.658, 3.091, 10.816], [6.371, 1.542, 8.509], [6.106, 6.777, 6.109], [9.594, 0.517, 12.131], [8.414, 3.063, 7.787], [5.112, 5.533, 5.706], [2.391, 10.312, 9.905], [1.471, 6.856, 6.166], [6.069, 8.264, 10.236], [10.512, 9.496, 10.18], [4.819, 0.511, 5.365], [3.393, 4.196, 11.943], [8.879, 8.308, 7.046], [5.118, 3.256, 10.094], [3.632, 4.993, 7.752], [3.628, 3.132, 5.719], [2.051, 6.341, 12.768], [0.276, 2.594, 11.239], [9.718, 9.5, 11.603], [3.33, 9.768, 12.238], [1.202, 9.896, 6.112], [1.726, 8.403, 5.632], [6.296, 4.353, 10.398], [1.096, 9.805, 7.716], [4.09, 7.516, 8.795], [7.354, 10.024, 5.633], [8.45, 2.87, 12.403], [2.466, 3.133, 9.716], [0.901, 2.769, 9.766], [10.402, 6.494, 5.899], [2.956, 9.466, 22.928], [8.213, 9.461, 22.941], [4.103, 0.712, 23.362], [2.674, 3.889, 16.806], [2.946, 2.103, 15.874], [-0.824, 2.46, 21.544], [1.706, 0.13, 14.266], [4.428, 5.964, 21.544], [4.099, 4.215, 23.358], [1.355, -0.115, 16.967], [2.952, 5.962, 22.928], [6.959, 2.461, 21.358], [8.366, 0.384, 16.809], [0.294, 0.712, 21.826], [9.622, 6.101, 17.472], [5.625, 9.319, 14.932], [6.4, 5.797, 14.288], [7.381, 5.432, 19.29], [-0.821, 9.462, 21.545], [6.954, 5.964, 21.357], [0.434, 0.711, 19.728], [5.902, 3.15, 14.978], [5.835, 4.195, 19.726], [0.288, 7.711, 21.822], [1.218, 9.652, 18.769], [6.712, 2.332, 19.177], [5.395, 7.694, 19.58], [1.662, 0.717, 23.301], [4.971, 1.766, 16.018], [9.356, 7.707, 23.356], [0.434, 6.04, 18.888], [4.098, 7.713, 23.359], [2.206, 5.607, 18.094], [5.456, 0.726, 19.673], [6.917, 0.713, 23.319], [5.02, 9.594, 18.601], [2.953, 2.462, 22.93], [6.974, 0.329, 15.215], [1.702, 5.959, 21.339], [4.841, 10.264, 16.76], [0.29, 4.21, 21.823], [1.707, 9.473, 21.341], [3.609, 5.385, 15.622], [4.434, 9.465, 21.549], [-0.385, 2.463, 19.004], [7.105, 9.411, 18.055], [1.659, 4.214, 23.297], [8.21, 2.458, 22.94], [-0.826, 5.96, 21.54], [8.19, 7.359, 19.32], [6.913, 7.713, 23.314], [5.544, 4.213, 21.84], [9.356, 4.209, 23.358], [6.788, 5.704, 17.45], [1.706, 2.46, 21.34], [8.312, 3.672, 19.061], [1.66, 7.714, 23.291], [8.316, 0.986, 19.356], [8.444, 9.384, 19.577], [0.179, 4.293, 19.74], [8.208, 5.959, 22.939], [9.582, 1.965, 17.15], [6.912, 4.212, 23.314], [6.962, 9.47, 21.358], [0.907, 1.557, 16.005], [9.36, 0.71, 23.361], [1.109, 7.467, 15.276], [5.548, 0.714, 21.843], [3.112, 9.088, 18.748], [4.433, 2.463, 21.55], [5.543, 7.714, 21.84], [0.44, 7.889, 19.647], [8.889, 8.496, 15.665], [8.359, 7.237, 14.056], [2.829, 6.866, 14.485], [7.824, 7.54, 17.156], [6.173, 7.86, 16.041], [0.138, 5.562, 15.418], [-0.746, 0.474, 15.262], [0.999, 3.662, 15.442], [6.759, 1.727, 17.301], [4.6, 3.46, 17.26], [-0.882, 9.526, 17.992], [5.603, 4.863, 15.938], [3.826, 6.543, 18.935], [1.336, 2.726, 17.888], [0.198, 9.244, 14.784], [3.636, 8.731, 14.525], [7.228, 6.821, 12.108], [7.48, 1.764, 13.786]]}, "run_times": ["melt and quench of 2 cells with the learned potential PET-MAD, 64 runs (162 atoms): 2,800 to 8,957 s each on 4 vCPUs (AMD EPYC, Intel Xeon).", "r²SCAN relaxation, 122 runs (162 atoms): 133 to 1,452 s each on 16 vCPUs (AMD EPYC, Intel Xeon).", "HSE06 single point, 2 runs (162 atoms): 422 to 810 s each on 16 vCPUs (AMD EPYC, Intel Xeon)."]}